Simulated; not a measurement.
{"formula": "Li5NCl2", "space_group": "R-3m", "property": "phonon spectrum", "method": {"name": "harmonic phonons by finite displacements in r²SCAN", "program": "The DFT code for the forces and phonopy 4.13 for the interpolation, with our own scripts for the force constants and sums", "known_error": "In our tests of r²SCAN on insulators without moments, the highest optical frequency at Γ, without any longitudinal shift, was typically 1.3% from the measured one (91 crystals) and the entropy at 298 K 1.2% (62), with nine in ten within about 6 and 4%, but one soft polar mode was 30% too low."}, "notes": ["The force constants are from frozen waves at 8 distinct wavevectors, on a superlattice that is at least 14 Å across.", "The LO–TO splitting is from Born charges and ε∞ found by perturbation theory with r²SCAN.", "The optical frequencies at Γ are without the shift of the longitudinal modes.", "The sums over the modes are given whether or not the crystal survives to each temperature, and leave out anharmonicity and thermal expansion.", "An instability between the calculated wavevectors could be missed, as could a weak one to a uniform strain.", "The Debye temperature is that of a Debye spectrum with the same mean frequency, and can lie far from the usual one, which rests on the sound waves.", "The dispersion's lines are in the reciprocal axes of the conventional cell, and run from Γ up to the wave that doubles the primitive cell. A point with * is interpolated, which is least sure for the lowest branches, and can make a real mode imaginary. At ζ = 0 the longitudinal modes have their shift for that direction.", "Wavevectors q are in the reciprocal axes of the conventional cell.", "The remaining notes are on the crystal's structure and ground state.", "The gap in r²SCAN is typically 20 to 30% too narrow, by our tests."], "structure": {"cell": {"a": 3.623, "c": 28.568}, "sites": [["Li", "3a", 0, 0, 0], ["Li", "6c", 0, 0, 0.1741], ["Li", "6c", 0, 0, 0.4333], ["N", "3b", 0, 0, 0.5], ["Cl", "6c", 0, 0, 0.2817]], "relaxed_in": "r²SCAN", "starting_structure": "a calculated one from the Materials Project"}, "values": {"has_imaginary_modes": false, "highest_frequency_cm-1": 712, "optical_frequencies_at_gamma_cm-1": [104, 104, 119, 119, 156, 181, 197, 197, 222, 268, 268, 297, 297, 326, 414, 414, 487, 568, 595, 595, 666], "highest_longitudinal_frequency_at_gamma_cm-1": 712, "frequencies_at_zone_boundary_cm-1": {"q = (0, 0, 3/2)": [63, 63, 63, 63, 105, 110, 131, 131, 197, 197, 214, 222, 268, 268, 296, 296, 397, 414, 414, 487, 569, 595, 595, 712], "q = (1/2, 0, 1/2)": [116, 123, 128, 134, 172, 191, 198, 201, 203, 217, 244, 250, 294, 302, 312, 329, 359, 418, 461, 485, 510, 610, 627, 635], "q = (0, 1/2, 1)": [119, 124, 131, 132, 164, 196, 198, 202, 210, 215, 243, 250, 256, 312, 312, 358, 359, 425, 438, 485, 513, 612, 627, 634]}, "dispersion_cm-1": {"(ζ, 0, 0)": {"ζ = 0": [0, 0, 0, 104, 104, 119, 121, 156, 181, 197, 222, 227, 268, 268, 297, 326, 341, 414, 487, 545, 568, 595, 595, 666], "ζ = 3/8*": [108, 114, 131, 138, 152, 181, 196, 202, 203, 215, 221, 264, 264, 308, 309, 333, 368, 409, 453, 489, 521, 618, 623, 636], "ζ = 3/4": [93, 96, 111, 117, 154, 164, 173, 176, 200, 201, 228, 246, 268, 272, 304, 339, 371, 387, 464, 486, 544, 612, 627, 647], "ζ = 9/8*": [66, 68, 94, 96, 109, 141, 142, 161, 182, 197, 217, 235, 269, 280, 298, 308, 359, 405, 479, 484, 568, 600, 603, 680], "ζ = 3/2": [119, 124, 131, 132, 164, 196, 198, 202, 210, 215, 243, 250, 256, 312, 312, 358, 359, 425, 438, 485, 513, 612, 627, 634]}, "(ζ, ζ, 0)": {"ζ = 0": [0, 0, 0, 104, 104, 119, 121, 156, 181, 197, 222, 227, 268, 268, 297, 326, 341, 414, 487, 545, 568, 595, 595, 666], "ζ = 1/6*": [100, 109, 127, 131, 147, 159, 181, 190, 204, 205, 235, 237, 275, 298, 302, 324, 385, 388, 458, 494, 547, 587, 631, 648], "ζ = 1/4": [109, 131, 145, 160, 166, 179, 189, 205, 207, 227, 237, 256, 276, 286, 315, 346, 397, 427, 433, 485, 523, 563, 612, 668], "ζ = 1/3*": [119, 120, 166, 171, 176, 184, 197, 198, 208, 234, 248, 249, 281, 281, 309, 382, 382, 439, 439, 486, 528, 528, 606, 675], "ζ = 1/2": [119, 124, 131, 132, 164, 196, 198, 202, 210, 215, 243, 250, 256, 312, 312, 358, 359, 425, 438, 485, 513, 612, 627, 634]}, "(0, 0, ζ)": {"ζ = 0": [0, 0, 0, 104, 104, 119, 119, 181, 190, 197, 197, 222, 268, 268, 297, 297, 397, 414, 414, 487, 568, 595, 595, 712], "ζ = 3/8*": [16, 16, 28, 99, 99, 123, 123, 169, 197, 197, 198, 222, 268, 268, 297, 297, 397, 414, 414, 487, 568, 595, 595, 712], "ζ = 3/4*": [32, 32, 56, 89, 89, 127, 127, 151, 197, 197, 207, 222, 268, 268, 297, 297, 397, 414, 414, 487, 568, 595, 595, 712], "ζ = 9/8*": [48, 48, 77, 77, 82, 130, 130, 131, 197, 197, 212, 222, 268, 268, 297, 297, 397, 414, 414, 487, 569, 595, 595, 712], "ζ = 3/2": [63, 63, 63, 63, 105, 110, 131, 131, 197, 197, 214, 222, 268, 268, 296, 296, 397, 414, 414, 487, 569, 595, 595, 712]}}, "density_of_states": {"bin_width_cm-1": 40, "percent_of_modes": [0, 1, 7, 11, 13, 13, 9, 8, 4, 5, 3, 3, 6, 2, 3, 6, 4, 0]}, "mean_frequency_cm-1": 308, "mean_frequency_by_element_cm-1": {"Li": 353, "N": 407, "Cl": 148}, "debye_temperature_of_the_mean_frequency_K": 592, "widest_gap_cm-1": 0, "zero_point_energy_meV_per_atom": 57.4, "vibrational_free_energy_meV_per_atom": {"50 K": 57, "100 K": 56, "200 K": 46, "298 K": 28, "600 K": -66, "1000 K": -247}, "vibrational_entropy_J_per_K_mol_atoms": {"50 K": 1.0, "100 K": 5.0, "200 K": 14.0, "298 K": 21.5, "600 K": 37.0, "1000 K": 49.3}, "isochoric_heat_capacity_J_per_K_mol_atoms": {"50 K": 2.9, "100 K": 9.1, "200 K": 16.8, "298 K": 20.3, "600 K": 23.6, "1000 K": 24.4}, "isochoric_specific_heat_at_298_K_J_per_g_K": 1.36, "mean_on_site_force_constant_N_per_m": {"Li": 61, "N": 155, "Cl": 50}, "rms_displacement_along_one_axis_at_298_K_Å": {"Li": 0.136, "N": 0.09, "Cl": 0.114}, "rms_displacement_along_one_axis_at_0_K_Å": {"Li": 0.093, "N": 0.061, "Cl": 0.06}, "rms_displacement_by_axis_at_298_K_Å": {"Li": {"c": 0.142, "perpendicular to c": 0.133}, "N": {"c": 0.096, "perpendicular to c": 0.087}, "Cl": {"c": 0.121, "perpendicular to c": 0.111}}}, "ground_state": {"method": "r²SCAN", "program": "dft", "energy_above_hull_meV_per_atom": 0, "magnetic_order": "none"}, "notes_on_the_results": {"notes": ["The zone's boundary is listed only where a wave doubles the cell. The softest mode there has 41% of its kinetic energy on Cl, 37% on Li and 22% on N, and moves the atoms mostly perpendicular to c.", "The spectrum has no gap wider than 6 cm⁻¹."]}, "run_times": {"this_property": ["r²SCAN single point, 11 runs (8 atoms, 256 k-points): 7 to 15 s each on 4 vCPUs (AMD EPYC), summing to 2.5 min.", "r²SCAN single point, 51 runs: from 6 s (16 atoms, 128 k-points) to 21 s (32 atoms, 64 k-points) on 16 vCPUs (AMD EPYC), summing to 11 min.", "r²SCAN DFPT permittivity and Born charges with their ground state (8 atoms, 169 k-points, further k-points of its own for the field's response): 9 s on 16 vCPUs (AMD EPYC).", "phonopy, phonon spectrum and thermal properties from given force constants (8 atoms): 2 s on 4 vCPUs (Intel Xeon).", "phonopy, phonon density of states from given force constants (8 atoms): 2 s on 4 vCPUs (Intel Xeon).", "phonopy, phonon dispersion from given force constants (8 atoms): 1 s on 4 vCPUs (Intel Xeon).", "Together these used 3.3 vCPU-hours."]}}